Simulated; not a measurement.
{"formula": "Na5Fe3F14", "space_group": "P4/mnc", "property": "effective masses", "method": {"name": "r²SCAN+U without spin–orbit coupling or phonons, as the bare bands' conductivity masses, averaged over each edge's carriers at 300 K", "program": "The DFT code and BoltzTraP2 26.3.1"}, "notes": ["A carrier's mass is the harmonic mean over directions.", "The distance to the next band is the least at one k-point, among the states within 0.1 eV of the edge.", "A density-of-states mass is that of one band with both spins which would hold as many carriers.", "The moments are held in their order, which a real crystal may have lost at 300 K. Another order, even of nearly the same energy, can halve or double a heavy mass.", "Values are capped at 50 mₑ. A heavier mass is only rough, and the interpolation's noise can make it far too light.", "These masses can depend strongly on the U, and with the same U two codes differed by a quarter in one of our tests. Real carriers in such a crystal may hop as small polarons, which are left out.", "The remaining notes are on the crystal's structure and ground state.", "In our tests on five chlorides and bromides, the gap in r²SCAN with a U was up to 1.5 eV too narrow. We have tested no fluoride, whose gap may be several eV too narrow.", "r²SCAN+U can choose the wrong magnetic order, or give one to a crystal that really has none."], "caution": "Some of these results are doubtful; see the notes after them.", "structure": {"cell": {"a": 7.276, "c": 10.432}, "sites": [["Na", "2a", 0, 0, 0], ["Na", "8g", 0.2192, 0.7192, 0.25], ["Fe", "2b", 0, 0, 0.5], ["Fe", "4c", 0, 0.5, 0], ["F", "4e", 0, 0, 0.317], ["F", "8h", 0.2523, 0.593, 0], ["F", "16i", 0.0434, 0.3135, 0.1274]], "relaxed_in": "r²SCAN+U (U = 2.5 eV on Fe)", "starting_structure": "a calculated one from the Materials Project"}, "values": {"electron_mass_mₑ": "over 50", "electron_masses_by_direction_mₑ": {"in the ab plane": "over 50", "along c": "over 50"}, "electron_density_of_states_mass_mₑ": 17, "effective_density_of_conduction_states_at_300_K_per_cm3": 1.8e+21, "conduction_bottom_at": "M", "distance_to_the_next_conduction_band_of_its_spin_eV": 0.0, "distance_to_the_conduction_bottom_of_the_other_spin_eV": 0.2, "hole_mass_mₑ": "over 50", "hole_masses_by_direction_mₑ": {"in the ab plane": "over 50", "along c": 40}, "hole_density_of_states_mass_mₑ": 15, "effective_density_of_valence_states_at_300_K_per_cm3": 1.5e+21, "valence_top_at": "M", "distance_to_the_next_valence_band_of_its_spin_eV": 0.0, "distance_to_the_valence_top_of_the_other_spin_eV": 0.21}, "ground_state": {"method": "r²SCAN+U", "program": "dft", "energy_above_hull_meV_per_atom": 14, "magnetic_order": "ferrimagnetic", "kind_of_order_is_decided_in_this_method": false}, "notes_on_the_results": {"notes": ["Electrons, whose edge lies at M: 73 mₑ in the ab plane and over 100000 along c, with a harmonic mean of 110. Their density-of-states mass, that of one band with both spins which would hold as many carriers as all their valleys do, is 17.2 mₑ. Two bands of one spin meet at the edge, to within 5 meV. The other spin's edge lies about 0.20 eV higher.", "Holes, whose edge lies at M: 58 mₑ in the ab plane and 40.2 along c, with a harmonic mean of 50. Their density-of-states mass, that of one band with both spins which would hold as many carriers as all their valleys do, is 15.4 mₑ. Two bands of one spin meet at the edge, to within 5 meV. The other spin's edge lies about 0.21 eV lower.", "The remaining notes are on the crystal's structure and ground state.", "The crystal's relaxation began in space group P4_22_12 with 44 atoms in the primitive cell, and ended within 0.03 Å of the higher symmetry of space group P4/mnc.", "Another structure of this formula, a measured one (COD 1507764) in space group P2_1/c, lies 5 meV per atom below the crystal.", "The magnetic order is undecided, since the lowest states are too close to rank with confidence."], "on_the_method": {"known_error": "We have no test on magnets or on bands as narrow as its electrons' and holes', whose masses depend strongly on the functional and the U, and whose real carriers often hop as small polarons."}}, "run_times": {"this_property": ["r²SCAN+U single point with band energies, 7 runs (44 atoms, 72 k-points, spin-polarised): from 31 s (bands at 1 k-point) to 6.0 min (bands at 160 k-points) on 16 vCPUs, summing to 22 min.", "BoltzTraP2, band interpolation and Boltzmann transport (44 atoms, 24 bands, 38 irreducible k-points): 6 s on 4 vCPUs (Intel Xeon).", "Together these used 6.0 vCPU-hours."]}}